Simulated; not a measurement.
{"formula": "Sr5Ca3Si4", "space_group": "Pm", "property": "Seebeck coefficient against doping and temperature", "of": {"carriers": "electrons"}, "method": {"name": "Boltzmann equation at a constant relaxation time, on r²SCAN's bands with spin–orbit coupling", "program": "The DFT code and BoltzTraP2 26.3.1", "known_error": "In our tests on 18 doped crystals with gaps under 1 eV in r²SCAN, it missed 76 measured coefficients by 24 μV/K in the median, and nine in ten by under 100. Our checks add no k-points between the lines that a note describes, so a value can occasionally be off by several times what they show, above all where many bands cross near an edge, as in a supercell."}, "notes": ["Each mass is that of one parabolic band with as many electrons and the same conductivity or Seebeck coefficient. Those are of the electrons alone, and count the undoped crystal's own among them.", "The values without an axis are for grains of all orientations side by side. In so low a symmetry the axes are the conductivity's principal ones, which are found anew at each doping and temperature.", "While one sign of carrier conducts, the coefficient depends on how the relaxation time changes with energy, and not on its length. The second set of values has scattering in proportion to the density of states, which in doped crystals missed measurements by more, nearly always falling short, and sometimes had the wrong sign.", "Doping only moves the Fermi level in the static crystal's bands, which is crude at 10²¹ per cm³. Phonon drag and polarons are left out, and whether the crystal can be so doped or so heated isn't calculated."], "caution": "Some of these results are doubtful; see the notes after them.", "values": {"net_doping_per_cm3": [1e+18, 1e+19, 1e+20, 1e+21], "seebeck_coefficient_microvolt_per_K": {"300 K": [-357, -172, -51, -38], "600 K": [-447, -260, -111, -72], "900 K": [-316, -324, -174, -99]}, "seebeck_coefficient_with_scattering_by_density_of_states_microvolt_per_K": {"300 K": [-309, -128, -17, 23], "600 K": [-391, -200, -39, 41], "900 K": [-354, -248, -75, 39]}, "seebeck_coefficient_by_axis_microvolt_per_K": {"best conducting": {"300 K": [-354, -169, -49, -35], "600 K": [-444, -255, -103, -65], "900 K": [-329, -315, -161, -87]}, "second": {"300 K": [-361, -176, -58, -28], "600 K": [-463, -273, -131, -65], "900 K": [-181, -352, -198, -103]}, "third": {"300 K": [-366, -179, -54, -59], "600 K": [-449, -271, -124, -98], "900 K": [-411, -331, -201, -125]}}, "conductivity_over_relaxation_time_1e18_per_ohm_m_s": {"300 K": [0.1, 0.99, 7.8, 37], "600 K": [0.091, 0.87, 7.1, 35], "900 K": [0.22, 0.75, 6.0, 32]}, "conductivity_over_relaxation_time_by_axis_1e18_per_ohm_m_s": {"best conducting": {"300 K": [0.22, 2.1, 16, 59], "600 K": [0.19, 1.8, 14, 56], "900 K": [0.44, 1.5, 12, 52]}, "second": {"300 K": [0.048, 0.47, 4.1, 29], "600 K": [0.045, 0.44, 3.9, 25], "900 K": [0.12, 0.4, 3.5, 22]}, "third": {"300 K": [0.041, 0.4, 3.5, 23], "600 K": [0.039, 0.38, 3.3, 22], "900 K": [0.11, 0.35, 2.9, 21]}}, "undoped_seebeck_coefficient_microvolt_per_K": {"600 K": -343, "900 K": -272}, "undoped_seebeck_coefficient_with_scattering_by_density_of_states_microvolt_per_K": {"600 K": -559, "900 K": -369}, "undoped_seebeck_coefficient_by_axis_microvolt_per_K": {"best conducting": {"600 K": -402, "900 K": -295}, "second": {"600 K": -5, "900 K": -92}, "third": {"600 K": -546, "900 K": -401}}, "undoped_conductivity_over_relaxation_time_1e18_per_ohm_m_s": {"600 K": 0.013, "900 K": 0.19}, "undoped_conductivity_over_relaxation_time_by_axis_1e18_per_ohm_m_s": {"best conducting": {"600 K": 0.025, "900 K": 0.37}, "second": {"600 K": 0.0076, "900 K": 0.11}, "third": {"600 K": 0.0054, "900 K": 0.091}}, "undoped_carriers_of_each_sign_per_cm3": {"600 K": 1.1e+17, "900 K": 2.2e+18}, "fermi_level_above_the_conduction_band_bottom_eV": {"300 K": [-0.04, 0.03, 0.19, 0.46], "600 K": [-0.14, -0.02, 0.17, 0.44], "900 K": [-0.2, -0.09, 0.12, 0.41]}, "conductivity_mass_in_electron_masses": {"300 K": [0.27, 0.28, 0.36, 0.77], "600 K": [0.31, 0.32, 0.4, 0.81], "900 K": [0.39, 0.4, 0.47, 0.89]}, "seebeck_mass_in_electron_masses": {"300 K": [0.34, 0.35, 0.37, 1.3], "600 K": [0.37, 0.37, 0.44, 1.2], "900 K": [0.45, 0.46, 0.55, 1.2]}, "highest_power_factor_over_relaxation_time_1e10_W_per_m_K2_s": {"300 K": 5.4, "600 K": 18, "900 K": 31}, "doping_at_that_power_factor_per_cm3": {"300 K": 1e+21, "600 K": 1e+21, "900 K": 1e+21}, "seebeck_coefficient_at_that_power_factor_microvolt_per_K": {"300 K": -39, "600 K": -72, "900 K": -99}, "with_a_coefficient_of_at_least_100_microvolt_per_K": {"highest_power_factor_over_relaxation_time_1e10_W_per_m_K2_s": {"300 K": 3.0, "600 K": 9.2, "900 K": 31}, "doping_at_that_power_factor_per_cm3": {"300 K": 2e+19, "600 K": 1e+20, "900 K": 1e+21}, "seebeck_coefficient_at_that_power_factor_microvolt_per_K": {"300 K": -142, "600 K": -101, "900 K": -100}}, "gap_of_these_bands_eV": 0.67}, "structure": {"cell": {"a": 8.112, "b": 4.983, "c": 9.218, "beta": 90.7}, "sites": [["Sr", "1a", 0, 0, 0], ["Sr", "1a", 0.1273, 0, 0.3999], ["Sr", "1a", 0.4943, 0, 0.1363], ["Sr", "1b", 0.4601, 0.5, 0.4981], ["Sr", "1b", 0.9493, 0.5, 0.649], ["Ca", "1a", 0.62, 0, 0.7482], ["Ca", "1b", 0.329, 0.5, 0.894], ["Ca", "1b", 0.8246, 0.5, 0.244], ["Si", "1a", 0.2434, 0, 0.7261], ["Si", "1a", 0.7327, 0, 0.4264], ["Si", "1b", 0.2084, 0.5, 0.2074], ["Si", "1b", 0.7077, 0.5, 0.9245]], "relaxed_in": "r²SCAN", "starting_structure": "a calculated one from the Materials Project"}, "ground_state": {"method": "r²SCAN", "program": "dft", "energy_above_hull_meV_per_atom": 4, "magnetic_order": "none"}, "notes_on_the_results": {"notes": ["The undoped crystal's own electrons and holes change the coefficient by 10 μV/K or more up to 10¹⁹ per cm³ at 900 K, and the second set's often at heavier doping and lower temperature too. Those values hang on the gap, and on giving electrons and holes the same relaxation time. r²SCAN usually makes a gap too narrow. HSE06 gives these bands a gap of 0.84 eV.", "The bands have a gap of 0.67 eV, against a gap of 0.67 eV without spin–orbit coupling.", "Within 0.3 eV of their bottom, the conduction bands have minima at Γ (one valley) and at the zone-boundary point k = (0, 0.5, 0.5) (one valley, 0.29 eV higher). Here k is in the reciprocal axes of the conventional cell. Valleys with a barrier of under 15 meV between them count as one. Where two bands cross, the interpolation can make the crossing look like a valley.", "The sums count the calculated bands' states within 1.2 eV of the band edges, with BoltzTraP2's limit on the Fermi function's argument (fd._FD_XMAX) set to 60. For the second set, our script finds the mean squared velocity at each energy in bins of 0.005 meV, on up to eight randomly shifted k-meshes.", "BoltzTraP2 interpolated the bands from 1,128 k-points that symmetry leaves distinct, and misses further points near the edges by about 1 meV. The crystal's lattice planes lie up to 9.2 Å apart, so each k-point near a band edge was put on a line of 16 across the zone, at right angles to those planes. As a check, the sums were repeated with lines of half as many, and with a Fourier series that is smoother from one line to the next, each time with other random shifts. That changes the given tables of Seebeck coefficients and conductivities by 3% or less, with a coefficient's size taken as at least 86 μV/K and at most 500.", "The undoped values hang on the gap, and the coefficient above all on the assumption that electrons and holes have the same relaxation time. At 300 K so few carriers cross the gap that they aren't given.", "The highest power factor is sought among the dopings of 10¹⁷ to 10²¹ per cm³ that give the coefficient the carriers' own sign, and leave the Fermi level within 0.5 eV of the gap. At 600 and 900 K it is still rising at one of those limits. At 300, 600 and 900 K its coefficient is under 100 μV/K in size, so the carriers' own conduction of heat would leave a poor thermoelectric.", "The remaining notes are on the crystal's structure and ground state.", "At its size, the gap in r²SCAN is typically 20 to 40% too narrow, by our tests, and can be under half the real one."]}, "run_times": {"this_property": ["r²SCAN+SOC single point with band energies, 4 runs (12 atoms, 54 k-points): from 26 s (bands at 35 k-points) to 37 s (bands at 61 k-points) on 16 vCPUs (AMD EPYC), summing to 2.2 min.", "r²SCAN+SOC single point with band energies, 4 runs (12 atoms, 54 k-points): from 2.2 min (bands at 210 k-points) to 3.7 min (bands at 211 k-points) on 16 vCPUs (Intel Xeon), summing to 12 min.", "BoltzTraP2, band interpolation and Boltzmann transport, 3 runs (12 atoms, 30 bands): from 41 s to 67 s (both of those: 1,128 irreducible k-points) on 4 vCPUs (AMD EPYC), summing to 2.7 min.", "BoltzTraP2, band interpolation and search for valleys (12 atoms, 30 bands, 291 irreducible k-points): 11 s on 4 vCPUs (AMD EPYC).", "Together these used 3.9 vCPU-hours."]}}